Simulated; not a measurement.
{"series": "Ions by the loss of X from PFX2, in the gas", "what_changes": "the ligand X", "about": "These values are gathered from the members' own records, and the series may have further members that aren't given here. A pair of members is compared in the methods that have both. The methods disagree on it if two put it in opposite orders, each by more than any stated margin, and it's otherwise too close to tell if one is within that margin. Signs are counted likewise. A percentage is null where the mean size is within the margin. Agreement between methods doesn't show that they're right.", "quantities": [{"quantity": "the threshold at 0 K of dissociative attachment, with the electron on what is lost, in eV", "methods_and_checks": ["A threshold is the least energy that an electron has to bring for the parts at rest, with no barrier or resonance calculated, and a negative one means that the step gives out energy. Single points in PySCF, in a triple-zeta basis with diffuse functions (quadruple zeta for CCSD(T)), on ωB97X-D3(BJ) structures, with a shared spin–orbit shift and, unless the value is vertical, zero-point energy. A member may never have been made. Each ion has the lowest form that any start reached. Other isomers weren't searched for, and may lie lower. Thresholds of attachment aren't checked against measurements."], "members": [{"member": "e⁻ + PH2F → PHF + H⁻ (X = H)", "ωB97M-V": 2.56, "PBE0-D3(BJ)": 2.59, "r²SCAN-D4": 2.5, "B2GP-PLYP-D3(BJ)": 2.71, "CCSD(T)": 2.59}, {"member": "e⁻ + PFCl2 → PFCl + Cl⁻ (X = Cl)", "ωB97M-V": -0.06, "PBE0-D3(BJ)": -0.08, "r²SCAN-D4": -0.12, "B2GP-PLYP-D3(BJ)": -0.13, "CCSD(T)": -0.09}, {"member": "e⁻ + PFBr2 → PFBr + Br⁻ (X = Br)", "ωB97M-V": -0.49, "PBE0-D3(BJ)": -0.49, "r²SCAN-D4": -0.53, "B2GP-PLYP-D3(BJ)": -0.53, "CCSD(T)": -0.55}], "agreement": {"margin": 0.05, "all methods": {"on_each_member's_sign": {"agree": 3, "disagree": 0}, "on_each_pair's_order": {"agree": 3, "disagree": 0}}, "PBE0-D3(BJ) against ωB97M-V": {"on_each_member's_sign": {"agree": 3, "disagree": 0}, "on_each_pair's_order": {"agree": 3, "disagree": 0}, "mean_difference": 0.00333, "mean_absolute_difference_as_percent_of_the_mean_size": 1.6, "mean_absolute_difference_in_changes_between_members_as_percent_of_their_mean_size": 1.6}, "r²SCAN-D4 against ωB97M-V": {"on_each_member's_sign": {"agree": 3, "disagree": 0}, "on_each_pair's_order": {"agree": 3, "disagree": 0}, "mean_difference": -0.0533, "mean_absolute_difference_as_percent_of_the_mean_size": 5.1, "mean_absolute_difference_in_changes_between_members_as_percent_of_their_mean_size": 0.7}, "B2GP-PLYP-D3(BJ) against ωB97M-V": {"on_each_member's_sign": {"agree": 3, "disagree": 0}, "on_each_pair's_order": {"agree": 3, "disagree": 0}, "mean_difference": 0.0133, "mean_absolute_difference_as_percent_of_the_mean_size": 8.4, "mean_absolute_difference_in_changes_between_members_as_percent_of_their_mean_size": 7.2}, "CCSD(T) against ωB97M-V": {"on_each_member's_sign": {"agree": 3, "disagree": 0}, "on_each_pair's_order": {"agree": 3, "disagree": 0}, "mean_difference": -0.02, "mean_absolute_difference_as_percent_of_the_mean_size": 3.9, "mean_absolute_difference_in_changes_between_members_as_percent_of_their_mean_size": 3.0}}}, {"quantity": "the threshold at 0 K of dissociative ionisation, in eV", "methods_and_checks": ["A threshold is the least energy that an electron has to bring for the parts at rest, with no barrier or resonance calculated, and a negative one means that the step gives out energy. Single points in PySCF, in a triple-zeta basis with diffuse functions (quadruple zeta for CCSD(T)), on ωB97X-D3(BJ) structures, with a shared spin–orbit shift and, unless the value is vertical, zero-point energy. A member may never have been made. Each ion has the lowest form that any start reached. Other isomers weren't searched for, and may lie lower. The check that follows covers only the members that are marked as within it. On 16 measured thresholds of dissociative ionisation (of halomethanes, three hydrides and three carbonyls), ωB97M-V is off by a mean of 0.25 eV (2.1%), which passes the limit of 3% that was set beforehand, as do its trends."], "members": [{"member": "e⁻ + PH2F → PHF⁺ + H + 2 e⁻ (X = H)", "ωB97M-V": 12.56, "PBE0-D3(BJ)": 12.7, "r²SCAN-D4": 12.79, "B2GP-PLYP-D3(BJ)": 12.58, "CCSD(T)": 12.64}, {"member": "e⁻ + PFCl2 → PFCl⁺ + Cl + 2 e⁻ (X = Cl)", "ωB97M-V": 12.11, "PBE0-D3(BJ)": 12.27, "r²SCAN-D4": 12.28, "B2GP-PLYP-D3(BJ)": 12.09, "CCSD(T)": 12.11}, {"member": "e⁻ + PFBr2 → PFBr⁺ + Br + 2 e⁻ (X = Br)", "ωB97M-V": 11.24, "PBE0-D3(BJ)": 11.48, "r²SCAN-D4": 11.5, "B2GP-PLYP-D3(BJ)": 11.3, "CCSD(T)": 11.29}], "agreement": {"margin": 0.05, "all methods": {"on_each_member's_sign": {"agree": 3, "disagree": 0}, "on_each_pair's_order": {"agree": 3, "disagree": 0}}, "PBE0-D3(BJ) against ωB97M-V": {"on_each_member's_sign": {"agree": 3, "disagree": 0}, "on_each_pair's_order": {"agree": 3, "disagree": 0}, "mean_difference": 0.18, "mean_absolute_difference_as_percent_of_the_mean_size": 1.5, "mean_absolute_difference_in_changes_between_members_as_percent_of_their_mean_size": 7.6}, "r²SCAN-D4 against ωB97M-V": {"on_each_member's_sign": {"agree": 3, "disagree": 0}, "on_each_pair's_order": {"agree": 3, "disagree": 0}, "mean_difference": 0.22, "mean_absolute_difference_as_percent_of_the_mean_size": 1.8, "mean_absolute_difference_in_changes_between_members_as_percent_of_their_mean_size": 6.8}, "B2GP-PLYP-D3(BJ) against ωB97M-V": {"on_each_member's_sign": {"agree": 3, "disagree": 0}, "on_each_pair's_order": {"agree": 3, "disagree": 0}, "mean_difference": 0.02, "mean_absolute_difference_as_percent_of_the_mean_size": 0.3, "mean_absolute_difference_in_changes_between_members_as_percent_of_their_mean_size": 6.1}, "CCSD(T) against ωB97M-V": {"on_each_member's_sign": {"agree": 3, "disagree": 0}, "on_each_pair's_order": {"agree": 3, "disagree": 0}, "mean_difference": 0.0433, "mean_absolute_difference_as_percent_of_the_mean_size": 0.4, "mean_absolute_difference_in_changes_between_members_as_percent_of_their_mean_size": 6.1}}}, {"quantity": "the threshold at 0 K of dissociative attachment, with the electron on what remains, in eV", "methods_and_checks": ["A threshold is the least energy that an electron has to bring for the parts at rest, with no barrier or resonance calculated, and a negative one means that the step gives out energy. Single points in PySCF, in a triple-zeta basis with diffuse functions (quadruple zeta for CCSD(T)), on ωB97X-D3(BJ) structures, with a shared spin–orbit shift and, unless the value is vertical, zero-point energy. A member may never have been made. Each ion has the lowest form that any start reached. Other isomers weren't searched for, and may lie lower. Thresholds of attachment aren't checked against measurements."], "members": [{"member": "e⁻ + PH2F → PHF⁻ + H (X = H)", "ωB97M-V": 2.28, "PBE0-D3(BJ)": 2.24, "r²SCAN-D4": 2.27, "B2GP-PLYP-D3(BJ)": 2.3, "CCSD(T)": 2.29}, {"member": "e⁻ + PFCl2 → PFCl⁻ + Cl (X = Cl)", "ωB97M-V": 2.31, "PBE0-D3(BJ)": 2.36, "r²SCAN-D4": 2.43, "B2GP-PLYP-D3(BJ)": 2.26, "CCSD(T)": 2.22}, {"member": "e⁻ + PFBr2 → PFBr⁻ + Br (X = Br)", "ωB97M-V": 1.38, "PBE0-D3(BJ)": 1.55, "r²SCAN-D4": 1.64, "B2GP-PLYP-D3(BJ)": 1.44, "CCSD(T)": 1.35}], "agreement": {"margin": 0.05, "all methods": {"on_each_member's_sign": {"agree": 3, "disagree": 0}, "on_each_pair's_order": {"agree": 2, "disagree": 1}}, "PBE0-D3(BJ) against ωB97M-V": {"on_each_member's_sign": {"agree": 3, "disagree": 0}, "on_each_pair's_order": {"agree": 2, "disagree": 0, "too_close_to_tell": 1}, "mean_difference": 0.06, "mean_absolute_difference_as_percent_of_the_mean_size": 4.4, "mean_absolute_difference_in_changes_between_members_as_percent_of_their_mean_size": 22.6}, "r²SCAN-D4 against ωB97M-V": {"on_each_member's_sign": {"agree": 3, "disagree": 0}, "on_each_pair's_order": {"agree": 2, "disagree": 0, "too_close_to_tell": 1}, "mean_difference": 0.123, "mean_absolute_difference_as_percent_of_the_mean_size": 6.5, "mean_absolute_difference_in_changes_between_members_as_percent_of_their_mean_size": 29.0}, "B2GP-PLYP-D3(BJ) against ωB97M-V": {"on_each_member's_sign": {"agree": 3, "disagree": 0}, "on_each_pair's_order": {"agree": 2, "disagree": 0, "too_close_to_tell": 1}, "mean_difference": 0.01, "mean_absolute_difference_as_percent_of_the_mean_size": 2.2, "mean_absolute_difference_in_changes_between_members_as_percent_of_their_mean_size": 11.8}, "CCSD(T) against ωB97M-V": {"on_each_member's_sign": {"agree": 3, "disagree": 0}, "on_each_pair's_order": {"agree": 2, "disagree": 0, "too_close_to_tell": 1}, "mean_difference": -0.0367, "mean_absolute_difference_as_percent_of_the_mean_size": 2.2, "mean_absolute_difference_in_changes_between_members_as_percent_of_their_mean_size": 10.8}}}]}